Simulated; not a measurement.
{"formula": "NiPt", "space_group": "P4/mmm", "property": "optical response and colour of a metal", "method": {"name": "r²SCAN", "program": "dft", "known_error": "In our tests on 21 metals, its reflectance near 633 nm missed the measured one by 4 percentage points in the median, but by 19 to 28 in copper, TiN and AuAl₂, and in an earlier test by 38 in VN."}, "notes": ["The spectrum is that of independent particles, without local fields or spin–orbit coupling. The free electrons' damping isn't calculated, but taken as 0.1 eV. The transitions between bands are smeared by 0.1 eV, and their lifetimes, which would smooth peaks and dips, are left out.", "A reflectance is a flat surface's at normal incidence, and the colour is that of its mirror reflection in daylight. They and ε are means over polarisations. The film is free-standing and has that mean ε, and the sunlight is AM1.5G. The sphere is far smaller than the wavelength, and a value for a range is a mean over photon energy.", "These are the figures of the magnetic order that is given, and can change much with that order. The plasma energy and colour can be far off if the moments are false.", "The lowest plasmon is taken as the first energy at which ε₁ rises through zero with an ε₂ under 2, or under 5 if that zero is sharp.", "The remaining notes are on the crystal's structure and ground state.", "r²SCAN can give a metal moments that are too large, or that the real one lacks, and can choose the wrong order."], "caution": "The crystal's structure or ground state is in some doubt; see the notes after the results.", "values": {"unscreened_plasma_energy_of_free_electrons_eV": 7.28, "least_unscreened_plasma_energy_over_polarisations_eV": 6.91, "polarisation_of_plasmon_and_onset": "none, as they are those of the mean ε", "lowest_plasmon_eV": null, "interband_onset_eV": null, "reflectance_percent": {"450 nm": 64, "550 nm": 67, "633 nm": 72, "650 nm": 72}, "permittivity_at_633_nm": {"ε1": -17, "ε2": 23}, "interband_ε2": {"0.5 eV": 61, "0.75 eV": 51, "1 eV": 40, "1.25 eV": 32, "1.5 eV": 33, "2 eV": 21, "3 eV": 12, "5 eV": 5.2}, "plasmonic_quality_−ε1/ε2_at_633_nm": 0.74, "colour_CIELAB": {"L*": 86, "a*": 1, "b*": 3, "C*": 3}, "sunlight_absorbed_by_an_opaque_piece_percent": 27, "daylight_through_a_10_nm_film_percent": 19, "width_of_hyperbolic_range_eV": 0.0, "absorption_of_a_small_sphere_in_water_um2_per_um3": {"400 to 700 nm": 13, "700 to 1350 nm": 3.1}, "mean_interband_ε2_from_800_to_2500_nm": 42}, "structure": {"cell": {"a": 2.71, "c": 3.572}, "sites": [["Ni", "1a", 0, 0, 0], ["Pt", "1d", 0.5, 0.5, 0.5]], "relaxed_in": "r²SCAN", "starting_structure": "a calculated one from the Materials Project"}, "ground_state": {"method": "r²SCAN", "program": "dft", "energy_above_hull_meV_per_atom": 0, "magnetic_order": "ferromagnetic"}, "notes_on_the_results": {"notes": ["The free electrons' plasma energy is 7.28 eV (7.5 across c and 6.9 along c). The mean ε₁ first rises through zero at 7.59 eV, but with an ε₂ of 3.4 that is too damped to count as a plasmon. With such a loss a zero counts only if its width is under a fifth of its energy, and this one's is 3.19 eV. The mean ε has no plasmon up to 24 eV.", "The mean ε₂ of the transitions between bands is already over 1 at 0.3 eV, the lowest energy that is looked at, so no onset is given.", "At 633 nm, depending on the polarisation, it reflects 73% across c and 70% along c, a contrast of 3 points.", "The absorption of a small sphere of it in water has no strong, clear peak between 0.5 and 5 eV, but rises to 97 μm² per μm³ by 5 eV. The sphere's plasmon needs ε₁ near −3.5 and a small ε₂.", "From 6.61 eV to 7.79 eV, ε₁ is negative for one polarisation and positive for another. But to count as hyperbolic it has to be larger in size than ε₂ in both, and no such range is 0.05 eV wide. Within that stretch it comes nearest at 7.08 eV, where ε is −0.90 + 4.5i across c and 0.79 + 3.9i along c.", "The remaining notes are on the crystal's structure and ground state.", "Learned potentials relaxed some other structures of this formula and put them higher, and DFT didn't calculate them, so one may still be lower."]}, "run_times": {"this_property": ["r²SCAN single point with independent-particle optics (2 atoms, 7,776 k-points, 20 empty bands, spin-polarised): 9.6 min on 4 vCPUs (AMD EPYC)."]}}